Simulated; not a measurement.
{"subject": "Diffusion of one Zn adatom on fcc Co(111)", "series": ["Adatoms on fcc Co(111), in which the adatom changes", "Zn adatoms on metals' close-packed faces, in which the substrate's metal changes"], "substrate": "The cell has Co₆₄ and one adatom, in 10.06 × 10.06 Å at 60°, and is 21.9 Å high. It was cut from the fcc crystal (a = 3.557 Å in RPBE), with close-packed rows along x, and its lowest 32 atoms are held. In RPBE the slab's moments of over 0.3 μB are all parallel. The clean slab was relaxed in each semilocal method, also from one random shake, which found nothing lower by over 0.02 eV. No other reconstruction was tried, whatever the real face does.", "method": {"RPBE": "Plane-wave PAW in the DFT code, with a cutoff of 420 eV (the middle of a smooth one), 3 × 3 k-points centred on Γ, Gaussian smearing of 0.15 eV extrapolated to zero, and a dipole correction. Spin is collinear, with a free moment. Each site and saddle is converged to 0.03 eV/Å on DFT's own forces, and each saddle's DFT curvature along its path is negative or nearly zero, unless a doubt says otherwise. Forces had an SCF tolerance of 1e-6 eV an atom, which is looser than the default. Each energy had the default, and the program's search for lower electronic states. In a magnetic slab that search keeps the order of the slab's moments.", "r²SCAN+rVV10": "Converged in the same way at its own lattice constant (-1.5%), with a cutoff of 510 eV. Its points began at RPBE's, and it had no search of its own for other sites or paths.", "search": "The learned potential PET-OMat-S v1.0.0, corrected to this case's 10 RPBE points, proposed the structures. From 6 unlike places it found 2 sites and traced 1 path between sites, and 4 exchanges with one surface atom, of which DFT followed the lowest if it came within about 0.6 eV of the hops. Every energy here is DFT's, but which sites a saddle joins, and the stability of each point in other directions, rest on that corrected potential. An exchange that DFT didn't follow can still end far below the adatom's lowest site.", "left_out": "The energies have no zero-point or thermal part, and no spin–orbit coupling. The cell is neutral, and the surface has no defects but those named."}, "known_errors": ["Against 87 measured barriers on flat faces, mostly of metals, r²SCAN+rVV10's median error is 26% (0.08 eV), more often too high than too low, which misses our mark of 20%. Between cases that share an adatom or a substrate and differ by over 0.1 eV, it has the right order in 169 of 186 pairs, with a mean error of 47% of the mean difference. The measurements have errors too, and those of different laboratories sometimes differ severalfold. On the 67 that all three have, the median errors are 25% in r²SCAN+rVV10, 26% in PBEsol and 19% in RPBE.", "Against 26 measured adsorption energies of metal atoms, nearly all on metals, r²SCAN+rVV10's median error is 26% (0.53 eV; always guessing the measured median gives 15%), and it binds too strongly in 21. That misses our mark of 10%.", "A harder search from other starts, begun on another potential, was made for 24 random cases of this sort. It changed none of 31 barriers by over 0.03 eV, and 2 more had a value in only one of the searches. Rearranged structures are only met by chance, and it met one over 0.1 eV below the usual search's lowest in 1 of those cases. In one its lowest site was 1.6 eV (20%) higher.", "In 15 random cases on flat metals, two more layers with a finer k-mesh and more vacuum changed barriers by a mean of 0.01 eV (2% of their mean size) and at most 0.03 eV, and adsorption energies by a mean of 0.04 eV (1% or less of their mean size) and at most 0.14 eV. In 1 case the larger cell gave no barrier. In one more the two cells' lowest sites were unlike structures, 2.8 eV apart.", "In 11 random cases on flat metals, a wider cell changed barriers by a mean of 0.01 eV (3% of their mean size) and at most 0.07 eV, and adsorption energies by a mean of 0.04 eV (1% of their mean size) and at most 0.11 eV. In one more the two cells' lowest sites were unlike structures, 1.1 eV apart."], "meanings": "An adsorption energy is from the clean slab and the free atom, and is negative where the atom binds. A barrier for hopping is the highest saddle on the lowest route that was found from the adatom's lowest site to a copy of it, less that site's energy. A structure counts as rearranged, and not as a site, if an atom of the slab has left its place, or if the adatom lies over 2 Å below where it would touch the slab from above (by covalent radii).", "energies_eV": {"barrier for hopping, in the easiest direction": {"RPBE": 0.043, "r²SCAN+rVV10": 0.074}, "adsorption energy": {"RPBE": -0.951, "r²SCAN+rVV10": -1.866}}, "rates_per_second": {"about": "At 25, 100, 250 and 400 °C, for crossing one copy of that saddle from the site that its barrier counts from, by transition-state theory with no tunnelling or recrossing. Every method takes RPBE's prefactors, which treat the adatom alone, on a held slab, as a quantum harmonic oscillator. The prefactors haven't been checked against measurements, and an error of 0.1 eV in a barrier changes a rate 49-fold at 25 °C and 5.6-fold at 400 °C.", "hopping, in the easiest direction": {"prefactor": "1.3e12, 1.3e12, 1.3e12, 1.3e12 (from vibrations of 1.7, 1.8 and 4.4 THz at the site, and 2.3 and 4.5 THz across the saddle)", "RPBE": "2.4e11, 3.4e11, 4.9e11, 6.1e11", "r²SCAN+rVV10": "7.2e10, 1.3e11, 2.5e11, 3.6e11"}}, "routes_in_RPBE": {"barrier for hopping, in the easiest direction": "Routes of this height span the whole plane. On the corrected potential one of them has 2 moves, of 1.5 and 1.4 Å, and advances by (2.5, 0.0) Å."}, "sites_and_saddles_in_RPBE": {"lowest site": {"place": "an fcc hollow (above no atom of the second layer)", "nearest_neighbours_A": "1 Co at 2.50, 2 Co at 2.51", "height_over_the_clean_slab's_outermost_atom_A": 2.04, "most_displaced_atom_of_the_slab": "Co, by 0.02 Å", "adatom's_Bader_charge_e": 0.17, "adatom's_Hirshfeld_moment_muB_along_the_top_layer's": 0.03, "change_in_the_work_function_eV": -0.52, "atoms_around_the_adatom_A": "Zn 0.00 0.00 0.00; Co -1.26 -0.73 -2.03; Co 0.02 1.48 -2.03; Co 1.29 -0.72 -2.03; Co -2.49 1.46 -2.02; Co 0.02 -2.89 -2.02; Co 2.53 1.46 -2.02"}, "saddle of the hop": {"energy_over_the_lowest_site_eV": 0.043, "place": "a bridge", "nearest_neighbours_A": "2 Co at 2.44, 1 Co at 2.91", "height_over_the_clean_slab's_outermost_atom_A": 2.05, "most_displaced_atom_of_the_slab": "Co, by 0.05 Å", "adatom's_Bader_charge_e": 0.17, "adatom's_Hirshfeld_moment_muB_along_the_top_layer's": 0.04, "change_in_the_work_function_eV": -0.53, "adatom's_rough_share_of_the_motion_along_the_path": 0.99, "atoms_around_the_adatom_A": "Zn 0.00 0.00 0.00; Co -1.30 0.05 -2.07; Co 1.30 0.05 -2.07; Co 0.00 -2.10 -2.01; Co 0.00 2.21 -2.01; Co 2.52 -2.13 -2.04; Co -2.52 -2.13 -2.04; Co 2.52 2.24 -2.04; Co -2.52 2.24 -2.04; Co 0.00 -0.68 -4.03"}, "other site 1": {"energy_over_the_lowest_site_eV": 0.014, "place": "an hcp hollow (above an atom of the second layer)", "nearest_neighbours_A": "3 Co at 2.51", "height_over_the_clean_slab's_outermost_atom_A": 2.04, "most_displaced_atom_of_the_slab": "Co, by 0.02 Å", "adatom's_Bader_charge_e": 0.17, "adatom's_Hirshfeld_moment_muB_along_the_top_layer's": 0.04, "change_in_the_work_function_eV": -0.52, "atoms_around_the_adatom_A": "Zn 0.00 0.00 0.00; Co -1.27 0.73 -2.03; Co 1.28 0.73 -2.03; Co 0.00 -1.47 -2.03; Co -2.51 -1.45 -2.02; Co 0.00 2.90 -2.02; Co 2.51 -1.45 -2.02; Co 0.00 0.00 -4.02"}}, "clean_surface": {"work_function_eV": {"RPBE": 4.82, "r²SCAN+rVV10": 5.2}, "top_layer's_d_band_centre_from_the_Fermi_level_eV": {"RPBE": {"Co": -1.34}}, "largest_Hirshfeld_moment_of_an_atom_muB": {"RPBE": 1.76, "r²SCAN+rVV10": 1.86}}, "free_atom": {"moment_muB": {"RPBE": 0.0, "r²SCAN+rVV10": 0.0}}, "run_times": ["r²SCAN+rVV10 relaxation of a bulk metal in the DFT code (1 atoms): 13 s on 8 vCPUs (AMD EPYC).", "r²SCAN+rVV10 relaxation of a clean slab (64 atoms): 470 s on 16 vCPUs (AMD EPYC).", "RPBE relaxation of a bulk metal in the DFT code (1 atoms): 6 s on 8 vCPUs (AMD EPYC).", "RPBE relaxation of a clean slab, 2 runs (64 atoms): 52 to 285 s each on 16 vCPUs (Intel Xeon).", "search for sites and paths on the learned potential PET-OMat-S v1.0.0 (65 atoms): 131 s on 8 vCPUs (AMD EPYC).", "RPBE single points that steer the search in the DFT code, 3 runs (65 atoms): 12 to 17 s each on one H100.", "search for sites and paths on the learned potential PET-OMat-S v1.0.0, corrected to the DFT points so far, 2 runs (65 atoms): 99 to 175 s each on 8 vCPUs (AMD EPYC, Intel Xeon).", "RPBE points that settle a minimum, and its search for lower states, in the DFT code, 2 runs (65 atoms): 24 to 33 s each on one H100.", "RPBE points that settle a saddle, and its search for lower states, in the DFT code (65 atoms): 30 s on one H100.", "RPBE single point of a clean slab, with the search for lower states, in the DFT code (64 atoms): 154 s on 16 vCPUs (AMD EPYC).", "RPBE states of a free atom in the DFT code (1 atoms): 7 s on 8 vCPUs (AMD EPYC).", "RPBE single points for the adatom's vibrations in the DFT code, 2 runs (65 atoms): 21 to 23 s each on one H100.", "r²SCAN+rVV10 single point of a clean slab, with the search for lower states, in the DFT code (64 atoms): 532 s on 16 vCPUs (Intel Xeon).", "r²SCAN+rVV10 states of a free atom in the DFT code (1 atoms): 29 s on 8 vCPUs (AMD EPYC).", "r²SCAN+rVV10 points that settle a minimum, and its search for lower states, in the DFT code, 2 runs (65 atoms): 37 to 40 s each on one H100.", "r²SCAN+rVV10 points that settle a saddle, and its search for lower states, in the DFT code (65 atoms): 37 s on one H100."]}